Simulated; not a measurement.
{"formula": "C11H17ClO3Pd", "space_group": "P-1", "property": "effective masses", "method": {"name": "r²SCAN+rVV10 without spin–orbit coupling or phonons, as the bare bands' conductivity masses, averaged over each edge's carriers at 300 K", "program": "The DFT code and BoltzTraP2 26.3.1"}, "notes": ["A carrier's mass is the harmonic mean over directions.", "The distance to the next band is the least at one k-point, among the states within 0.1 eV of the edge.", "Values are capped at 50 mₑ. A heavier mass is only rough, and the interpolation's noise can make it far too light.", "Coordinates of k are in the reciprocal axes of the conventional cell.", "The remaining notes are on the crystal's structure and ground state.", "In a crystal of molecules, the gap in r²SCAN+rVV10 was typically 35 to 45% narrower than by G₀W₀ in our tests."], "values": {"electron_mass_mₑ": 7.0, "electron_masses_by_direction_mₑ": {"at 11° from c": 3.1, "at 12° from a": 9.4, "normal to the ac plane": "over 50"}, "electron_density_of_states_mass_mₑ": 7.2, "effective_density_of_conduction_states_at_300_K_per_cm3": 4.9e+20, "conduction_bottom_at": "zone-boundary point k = (0.5, −0.5, 0.5)", "distance_to_the_next_conduction_band_eV": 0.04, "hole_mass_mₑ": 6.5, "hole_masses_by_direction_mₑ": {"along a": 2.2, "at 17° from [011]": "over 50", "at 22° from [01−1]": "over 50"}, "hole_density_of_states_mass_mₑ": 11, "effective_density_of_valence_states_at_300_K_per_cm3": 8.8e+20, "valence_top_at": "zone-boundary point k = (0.5, −0.5, 0.5)", "distance_to_the_next_valence_band_eV": 0.0}, "structure": {"cell": {"a": 6.59, "b": 9.54, "c": 10.482, "alpha": 102.56, "beta": 90.27, "gamma": 104.55}, "sites": [["Pd", "2i", 0.1026, 0.0376, 0.358], ["H", "2i", 0.0262, 0.0325, 0.8962], ["H", "2i", 0.0839, 0.4205, 0.7164], ["H", "2i", 0.2138, 0.4976, 0.5126], ["H", "2i", 0.2795, 0.263, 0.2584], ["H", "2i", 0.2618, 0.5263, 0.048], ["H", "2i", 0.2598, 0.5811, 0.8137], ["H", "2i", 0.2808, 0.5466, 0.2188], ["H", "2i", 0.2895, 0.25, 0.9537], ["H", "2i", 0.3018, 0.2323, 0.7132], ["H", "2i", 0.3871, 0.6615, 0.607], ["H", "2i", 0.3807, 0.0879, 0.9418], ["H", "2i", 0.4337, 0.0416, 0.2186], ["H", "2i", 0.375, 0.0648, 0.6964], ["H", "2i", 0.4252, 0.4844, 0.6102], ["H", "2i", 0.4712, 0.7909, 0.3701], ["H", "2i", 0.504, 0.5345, 0.1276], ["H", "2i", 0.4843, 0.7449, 0.95], ["C", "2i", 0.056, 0.7558, 0.7763], ["C", "2i", 0.1165, 0.0361, 0.1599], ["C", "2i", 0.1286, 0.1831, 0.2287], ["C", "2i", 0.1705, 0.5347, 0.7197], ["C", "2i", 0.2429, 0.8073, 0.149], ["C", "2i", 0.2751, 0.9717, 0.1922], ["C", "2i", 0.3071, 0.5459, 0.6054], ["C", "2i", 0.3656, 0.5783, 0.1361], ["C", "2i", 0.4343, 0.7467, 0.1562], ["C", "2i", 0.4297, 0.2086, 0.9548], ["C", "2i", 0.4368, 0.185, 0.7127], ["O", "2i", 0.0083, 0.6124, 0.7155], ["O", "2i", 0.0698, 0.728, 0.1063], ["O", "2i", 0.2274, 0.8268, 0.8278], ["Cl", "2i", 0.0948, 0.8497, 0.478]], "relaxed_in": "r²SCAN+rVV10", "starting_structure": "a measured one from the Crystallography Open Database"}, "ground_state": {"method": "r²SCAN+rVV10", "program": "dft", "energy_above_hull_meV_per_atom": 153, "magnetic_order": "none"}, "notes_on_the_results": {"notes": ["Electrons, whose edge lies at the zone-boundary point k = (0.5, −0.5, 0.5): 3.10 mₑ at 11° from c, 9.44 at 12° from a and 1100 normal to the ac plane, with a harmonic mean of 6.99. Their density-of-states mass, with all bands and valleys, is 7.24 mₑ. At the edge's own wavevector, the next band lies 0.25 eV higher. Among the states within 0.1 eV of the edge, that vertical distance falls to about 0.04 eV.", "Holes, whose edge lies at the zone-boundary point k = (0.5, −0.5, 0.5): 2.23 mₑ along a, 80 at 17° from [011] and 270 at 22° from [01−1], with a harmonic mean of 6.46. Their density-of-states mass, with all bands and valleys, is 10.7 mₑ. At the edge's own wavevector, the next band lies 0.03 eV lower. Among the states within 0.1 eV of the edge, that vertical distance falls to zero."], "on_the_method": {"known_error": "We have no test on crystals of molecules or on bands as narrow as its electrons' and holes', whose masses depend strongly on the functional, and whose real carriers often hop as small polarons."}}, "run_times": {"this_property": ["r²SCAN+rVV10 single point with band energies, 5 runs (66 atoms, 16 k-points): from 27 s (bands at 50 k-points) to 1.9 min (bands at 320 k-points) on 16 vCPUs (Intel Xeon), summing to 4.9 min.", "BoltzTraP2, band interpolation and Boltzmann transport (66 atoms, 7 bands, 354 irreducible k-points): 4 s on 4 vCPUs (Intel Xeon).", "Together these used 79 vCPU-minutes."]}}